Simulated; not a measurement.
{"title": "First ligand exchange, on hydroxylated anatase TiO₂(001), with 4.7 terminal OH per nm²: MoO₂Cl₂ binds at O–H and loses Cl as HCl", "sort": "first ligand exchange", "process": "Steps of this sort occur in a precursor's half-cycle of atomic layer deposition. These molecules and this surface are one of many combinations that were calculated for comparison, and need not be a working process.", "equation": "O–H* + MoO₂Cl₂ → O–MoO₂Cl* + HCl", "notation": "A star marks what is bound to the surface.", "surface": "hydroxylated anatase TiO₂(001), with 4.7 terminal OH per nm²", "molecules": ["MoO₂Cl₂, dichlorodioxomolybdenum", "HCl, hydrogen chloride"], "series": [{"series": "on several surfaces: MoO₂Cl₂ binds at X–H and loses Cl as HCl", "what_changes": "the surface", "here": "hydroxylated anatase TiO₂(001), with 4.7 terminal OH per nm²"}], "method": {"slab": "The slab was cut from the bulk crystal, with 4 trilayers, of which the lowest 2 are held. Split water has opened every third row of its Ti–O–Ti bridges, at places that were sought with the learned potential PET-MAD and ranked in r²SCAN+rVV10. Its back has the same ending, which is held too. The cell has r²SCAN+rVV10's own lattice constants. The spacing of the opened rows is this cell's, and the slab leaves out the real clean face's reconstruction. One OH in six gives no hydrogen bond. For this record DFT relaxed all but the 63 held atoms of the slab's 126 (Ti₃₆H₁₂O₇₈), in a periodic cell of 11.33 by 11.33 Å at 90° (1.28 nm²) that is 27.5 Å high.", "dft": "Plane-wave PAW DFT in our DFT code, with a cutoff of 540 eV (around which the plane waves fade out), a 2×2 mesh of k-points shifted from Γ by 0.5 and 0.5 of a step, Gaussian smearing of 0.01 eV and a dipole correction. Each gas is one molecule in a box, at the same cutoff. Structures were converged on r²SCAN+rVV10's own forces, to 0.03 eV/Å unless a doubt says otherwise, by our optimiser, in which a learned potential only chooses the next point. Each energy is then a single point with a search for lower electronic states, magnetic ones included. The values in HSE06-D3(BJ), rev-vdW-DF2, RPBE and ωB97M-V are such single points on r²SCAN+rVV10's structures, and not those methods' own minima or saddles. RPBE has no dispersion term, so can put a state that dispersion binds, as it does a large adsorbed molecule, far too high.", "search": "Paths were searched with the potential PET-MAD (PET-MAD-S 1.6, learned from r²SCAN without spin), with D3(BJ) added. From 26 choices of reacting atoms it relaxed 228 poses with the bonds half made, tried to climb from 33 of them to saddles, and drove the bonds from 20 other starts, and found 37 paths, repeats included. The choices were of these sorts: at an OH bonded to one Ti, with that group's own hydrogen; at an OH bonded to one Ti, with the proton of a neighbour, an OH bonded to one Ti; at an OH bonded to one Ti, with that group's own hydrogen, from a start that also touches an OH bonded to one Ti; at an OH bonded to one Ti, with that group's own hydrogen, from a start that also touches an O atom bonded to three Ti. A second learned potential made 183 further searches for saddles and relaxed 200 poses of the adsorbed gas. 8 of the lowest paths were then tried in DFT. The record gives one that runs downhill from the gas if there is one, and otherwise the lowest, preferring those without side reactions. Each saddle has a negative curvature in DFT, and was followed down on both sides. A lower path, or another reaction altogether, may exist. Any barrier between the gas and the path's start wasn't searched for in DFT.", "zero_point_terms": "They are harmonic, from the vibrations of 11 atoms at and around the reacting bonds, with all the others held. Each is for r²SCAN+rVV10's own states, and needn't suit a method whose value is between others. ", "warnings": "The optimiser's points go through the program's interface for dynamics, which can warn of a trajectory's energy whenever the search jumps to an unrelated structure. A real change of electronic state at a given structure shows against its single point, and is then listed as a doubt."}, "known_errors": ["This sort of step missed our check against measurements. Against 4 measured apparent activation energies, of silanes with silica's OH and of water with Al–CH₃, with zero-point terms added, r²SCAN+rVV10 was off by 0.27 eV on average (31% of their mean size), and too low in 2. On the same structures the error was 0.26 eV (30%) in HSE06-D3(BJ), 0.28 eV (33%) in rev-vdW-DF2, 0.48 eV (56%) in RPBE. Of 5 differences over 0.3 eV between those cases, r²SCAN+rVV10 had the right sign in 3, and was off by 0.45 eV (55%) on average. One reference was measured in supercritical CO₂, and one is our slope through two measured rates. No barrier of a metal precursor, or on a nitride, was checked. As a rough test of energies, one molecule's ligand exchanges in r²SCAN+rVV10 released this share of a whole cycle's measured heat, which includes the film's condensation: 72% for Al₂O₃.", "In 97 random steps of this kind, searched with one potential, a second search with twice the tries found a path more than 0.1 eV lower, or one with no barrier, in 16, where barriers averaged 0.9 eV. Three slower ones hadn't ended, and neither search can find a mechanism that wasn't among its routes.", "On our structures, mostly of non-metals, VASP's single points repeated 133 of r²SCAN+rVV10's barriers to 0.008 eV on average (1% of their mean size), and 159 reaction energies to 0.012 eV (1%). A finer k-mesh moved such values by under 0.01 eV on average (under 1%), and by 0.17 eV at most.", "Energies are electronic ones, extrapolated to no smearing, with no zero-point, thermal or entropy terms and no spin–orbit coupling. They hold for this slab and coverage, and the slab's size wasn't varied for this case."], "doubts": ["Some of these results are doubtful; see the notes after them."], "reacting_bonds": {"site_and_mechanism": "at an OH bonded to one Ti, with the proton of a neighbour, an OH bonded to one Ti", "bonds_to_form": ["H121–Cl131", "Mo127–O123"], "bonds_to_break": ["O116–H121"], "pairs_that_the_search_drew_together": ["H126–O116"], "bonds_free_to_break_or_stay": ["Mo127–Cl131", "O123–H126"]}, "outcome": "One saddle was found on the path. The path's largest rise is from the adsorbed complex to the products apart.", "values": [{"quantity": "barrier", "definition": "The energy of the saddle less that of the adsorbed complex. The path itself starts 0.42 eV above the latter, and no barrier between those two was calculated. In RPBE, another of the path's saddles or minima gives a larger value, which is the one given.", "eV": {"r²SCAN+rVV10": 0.87, "HSE06-D3(BJ)": 0.82, "rev-vdW-DF2": 0.67, "RPBE": 0.55, "ωB97M-V": 0.9}, "agreement": "The slab's 4 methods with dispersion span 0.23 eV, or 26% of r²SCAN+rVV10's value.", "zero_point_term_to_add_eV": {"r²SCAN+rVV10": -0.02}}, {"quantity": "saddle's energy from the gas", "definition": "The energy of the saddle less that of the reactants apart. It's negative where the saddle lies below the gas's level.", "eV": {"r²SCAN+rVV10": -0.41, "HSE06-D3(BJ)": -0.53, "rev-vdW-DF2": -0.21, "RPBE": 0.64, "ωB97M-V": -0.33}, "agreement": "The slab's 4 methods with dispersion agree on the sign, and span 0.32 eV, or 78% of r²SCAN+rVV10's value. RPBE, without dispersion, has the opposite sign to r²SCAN+rVV10.", "zero_point_term_to_add_eV": {"r²SCAN+rVV10": 0.02}}, {"quantity": "reverse barrier", "definition": "The energy of the saddle less that of the path's end.", "eV": {"r²SCAN+rVV10": 0.21, "HSE06-D3(BJ)": 0.33, "rev-vdW-DF2": 0.33, "RPBE": 0.58, "ωB97M-V": 0.24}, "agreement": "The slab's 4 methods with dispersion span 0.12 eV, or 57% of r²SCAN+rVV10's value.", "zero_point_term_to_add_eV": {"r²SCAN+rVV10": 0.06}}, {"quantity": "largest rise", "definition": "Each method's own largest rise from one state to a later one, between the reactants and the products, among the states that it calculated. In r²SCAN+rVV10 it's from the adsorbed complex to the products apart.", "eV": {"r²SCAN+rVV10": 1.16, "HSE06-D3(BJ)": 1.01, "rev-vdW-DF2": 0.8, "RPBE": 0.64, "ωB97M-V": 1.05}, "agreement": "The slab's 4 methods with dispersion span 0.36 eV, or 31% of r²SCAN+rVV10's value.", "zero_point_term_to_add_eV": {"r²SCAN+rVV10": -0.14}}, {"quantity": "adsorption energy", "definition": "The energy of the adsorbed complex less that of the reactants apart. It's negative where the gas binds, before it reacts. Places near the reacting sites were searched, and DFT also began from the lowest pose of a separate search over the whole face.", "eV": {"r²SCAN+rVV10": -1.27, "HSE06-D3(BJ)": -1.35, "rev-vdW-DF2": -0.88, "RPBE": 0.54, "ωB97M-V": -1.22}, "agreement": "The slab's 4 methods with dispersion agree on the sign, and span 0.47 eV, or 37% of r²SCAN+rVV10's value. RPBE, without dispersion, has the opposite sign to r²SCAN+rVV10.", "zero_point_term_to_add_eV": {"r²SCAN+rVV10": 0.04}}, {"quantity": "reaction energy", "definition": "The energy of the products apart less that of the reactants apart. It's negative where the step releases energy. The surface after was relaxed from this path's end, and may not be in its lowest form.", "eV": {"r²SCAN+rVV10": -0.12, "HSE06-D3(BJ)": -0.34, "rev-vdW-DF2": -0.07, "RPBE": 0.24, "ωB97M-V": -0.18}, "agreement": "The slab's 4 methods with dispersion agree on the sign, and span 0.27 eV, or 225% of r²SCAN+rVV10's value. RPBE, without dispersion, has the opposite sign to r²SCAN+rVV10.", "zero_point_term_to_add_eV": {"r²SCAN+rVV10": -0.09}}, {"quantity": "reaction energy to the lowest product found", "definition": "The same equation's energy, to the lowest product of a separate search over sites and conformers, which a learned potential proposed and DFT relaxed. No path to that product was calculated. This case's series take this value. Its route or site, before it relaxed: with the Mo set on two O of the face's, in a search over the places beside its anchor. In it O123 is bonded to Mo127, Ti105 and Ti106; Mo127 is bonded to O128, O129, O123, O116 and Cl131. It's the lower of the two in r²SCAN+rVV10, but in RPBE the product of the plain reaction energy lies lower.", "eV": {"r²SCAN+rVV10": -0.63, "HSE06-D3(BJ)": -0.65, "rev-vdW-DF2": -0.34, "RPBE": 0.7, "ωB97M-V": -0.55}, "agreement": "The slab's 4 methods with dispersion agree on the sign, and span 0.31 eV, or 49% of r²SCAN+rVV10's value. RPBE, without dispersion, has the opposite sign to r²SCAN+rVV10."}, {"quantity": "reaction energy before anything leaves", "definition": "The energy of the path's end less that of the reactants apart.", "eV": {"r²SCAN+rVV10": -0.61, "HSE06-D3(BJ)": -0.86, "rev-vdW-DF2": -0.54, "RPBE": 0.06, "ωB97M-V": -0.56}, "agreement": "The slab's 4 methods with dispersion agree on the sign, and span 0.32 eV, or 52% of r²SCAN+rVV10's value. RPBE, without dispersion, has the opposite sign to r²SCAN+rVV10.", "zero_point_term_to_add_eV": {"r²SCAN+rVV10": -0.04}}, {"quantity": "desorption energy of what leaves", "definition": "The energy of the products apart less that of the path's end. It includes the surface's relaxation afterwards, and no barrier to it was searched for.", "eV": {"r²SCAN+rVV10": 0.5, "HSE06-D3(BJ)": 0.52, "rev-vdW-DF2": 0.47, "RPBE": 0.18, "ωB97M-V": 0.39}, "agreement": "The slab's 4 methods with dispersion agree on the sign, and span 0.13 eV, or 26% of r²SCAN+rVV10's value. RPBE, without dispersion, has the same sign as r²SCAN+rVV10.", "zero_point_term_to_add_eV": {"r²SCAN+rVV10": -0.06}}], "rate_constants": {"about": "log₁₀ of rates in s⁻¹ over one saddle at one site, by harmonic transition-state theory. Each takes its method's energies, and r²SCAN+rVV10's quantum vibrations of the atoms that the zero-point terms cover, with those under 50 cm⁻¹ raised to that. The spread is that of the methods with dispersion. It isn't the whole error, since tunnelling, other paths, anharmonic motion and the other atoms' entropy are left out. None is given where a barrier is too low for the theory, or from a molecule that the method binds by under 3kT. They haven't been checked against measurements, and aren't rates of growth or etching.", "tables": [{"of": "From the gas over the saddle. It's for a free site and an ideal gas at 1 Torr, and holds while adsorbed molecules mostly desorb again. None is given where they would mostly fill the site. The products lie above this saddle, so the whole step can be far slower. ", "rates": [{"log10_per_second": {"r²SCAN+rVV10": null, "HSE06-D3(BJ)": null, "ωB97M-V": null}}, {"log10_per_second": {"HSE06-D3(BJ)": null, "rev-vdW-DF2": 1.1, "RPBE": -7.9}}, {"log10_per_second": {"r²SCAN+rVV10": 2.5, "rev-vdW-DF2": 0.8, "RPBE": -6.6, "ωB97M-V": 1.8}, "spread_in_decades": 2.8}, {"celsius": 400, "log10_per_second": {"r²SCAN+rVV10": 2.1, "HSE06-D3(BJ)": 3.0, "RPBE": -5.7, "ωB97M-V": 1.5}, "spread_in_decades": 2.4}]}, {"of": "From the adsorbed complex over the saddle. The molecule can desorb instead, so this doesn't rank gases by how readily they react. In RPBE another saddle or minimum gives a larger rise, so there the step is probably slower. The products lie above this saddle, so the whole step can be far slower. ", "rates": [{"log10_per_second": {"RPBE": null}}, {"log10_per_second": {"r²SCAN+rVV10": 3.4, "HSE06-D3(BJ)": 3.8, "rev-vdW-DF2": 5.5, "RPBE": null, "ωB97M-V": 3.0}, "spread_in_decades": 2.5}, {"log10_per_second": {"r²SCAN+rVV10": 4.9, "HSE06-D3(BJ)": 5.2, "rev-vdW-DF2": 6.6, "RPBE": null, "ωB97M-V": 4.6}, "spread_in_decades": 2.0}, {"celsius": 400, "log10_per_second": {"r²SCAN+rVV10": 5.9, "HSE06-D3(BJ)": 6.2, "rev-vdW-DF2": 7.4, "RPBE": null, "ωB97M-V": 5.7}, "spread_in_decades": 1.7}]}, {"of": "Backwards from the path's end over the saddle. The molecule can desorb instead, so this doesn't rank gases by how readily they react. ", "rates": [{"spread_in_decades": 1.7}, {"log10_per_second": {"r²SCAN+rVV10": 8.8, "HSE06-D3(BJ)": 7.4, "rev-vdW-DF2": 7.4, "RPBE": null, "ωB97M-V": 8.5}, "spread_in_decades": 1.4}, {"log10_per_second": {"r²SCAN+rVV10": 9.2, "RPBE": null, "ωB97M-V": 9.0}, "spread_in_decades": 1.1}, {"celsius": 400, "log10_per_second": {"r²SCAN+rVV10": 9.5, "HSE06-D3(BJ)": 8.6, "rev-vdW-DF2": 8.6, "RPBE": null, "ωB97M-V": 9.3}, "spread_in_decades": 0.9}]}]}, "states": {"about": "All of these are r²SCAN+rVV10's, unless a key names another method. An atom's number is its place in the cell, and a bonded neighbour is any atom within about 1.3 times the sum of the covalent radii, which at a saddle can be a mere contact. Energies count from the surface before the step, with any arriving gas far away. An imaginary wavenumber is from DFT's curvature along a direction that the optimiser's model gave, so its size is a lower limit. Stiff vibrations are the harmonic ones above 1300 cm⁻¹, of the atoms around the reacting bonds alone. A slab's gap and edges are those of the whole thin slab at its k-points, surface states and underside included, so they aren't the material's own. Those points omit Γ, so they can overstate even the slab's gap, and serve only to compare states. Where a molecule has no bound empty level, its LUMO is a state of its box. The dipole is the whole cell's, and is positive where its positive end is on top.", "in_order": [{"state": "the surface before the step", "is": "a minimum", "lengths_Å": {"O116–H121": 1.0, "H126–O116": 3.07, "O123–H126": 0.96}, "stiff_vibrations_per_cm": [2999, 3817], "bonded_neighbours_Å": {"O116": "H121 1.00, Ti105 1.77", "H121": "O116 1.00", "O123": "H126 0.96, Ti106 1.85", "H126": "O123 0.96"}, "bader_charges_e": {"O116": -1.17, "H121": 0.66, "O123": -1.17, "H126": 0.61}, "gap_eV": {"r²SCAN+rVV10": 3.1, "HSE06-D3(BJ)": 4.25}, "band_edges_from_the_vacuum_eV": {"r²SCAN+rVV10": {"highest_filled": -8.0, "lowest_empty": -4.9}, "HSE06-D3(BJ)": {"highest_filled": -8.79, "lowest_empty": -4.54}}, "dipole_e_Å": 0.01}, {"state": "the arriving gas", "is": "a molecule of MoO₂Cl₂", "lengths_Å": {"Mo127–Cl131": 2.25}, "bonded_neighbours_Å": {"Mo127": "O128 1.68, O129 1.68, Cl131 2.25, Cl130 2.25", "Cl131": "Mo127 2.25"}, "bader_charges_e": {"Mo127": 2.46, "Cl131": -0.48}, "homo_lumo_gap_eV": {"r²SCAN+rVV10": 4.18, "HSE06-D3(BJ)": 5.28}}, {"state": "the adsorbed complex", "is": "a minimum off the path, the lowest that was found with the gas whole, which may lie at another site", "energy_eV": -1.27, "lengths_Å": {"Mo127–Cl131": 2.26, "Mo127–O109": 1.93, "Cl130–Ti100": 2.54}, "stiff_vibrations_per_cm": [3606, 3824], "bonded_neighbours_Å": {"Ti100": "O113 1.76, O94 1.91, O91 1.92, O83 1.96, O109 2.07, Cl130 2.54", "Mo127": "O128 1.68, O129 1.75, O109 1.93, Cl131 2.26, Cl130 2.50", "Cl130": "Mo127 2.50, Ti100 2.54", "Cl131": "Mo127 2.26"}, "bader_charges_e": {"Ti100": 2.32, "O109": -1.17, "Mo127": 2.59, "Cl130": -0.61, "Cl131": -0.46, "sum over the atoms from the gas": -0.19}, "gap_eV": {"r²SCAN+rVV10": 2.79, "HSE06-D3(BJ)": 3.85}, "dipole_e_Å": 0.03}, {"state": "the path's start", "is": "a minimum", "energy_eV": -0.86, "lengths_Å": {"H121–Cl131": 4.83, "Mo127–O123": 2.27, "O116–H121": 0.97, "H126–O116": 1.51, "Mo127–Cl131": 2.29, "O123–H126": 1.01}, "stiff_vibrations_per_cm": [2764, 3721], "bonded_neighbours_Å": {"O116": "H121 0.97, Ti105 1.83", "H121": "O116 0.97", "O123": "H126 1.01, Ti106 1.84, Mo127 2.27", "H126": "O123 1.01", "Mo127": "O129 1.69, O128 1.70, O123 2.27, Cl130 2.26, Cl131 2.29", "Cl131": "Mo127 2.29"}, "bader_charges_e": {"O116": -1.19, "H121": 0.64, "O123": -1.21, "H126": 0.66, "Mo127": 2.54, "Cl131": -0.5, "sum over the atoms from the gas": -0.08}, "gap_eV": {"r²SCAN+rVV10": 2.83, "HSE06-D3(BJ)": 3.81}, "dipole_e_Å": -0.29}, {"state": "the saddle", "is": "a saddle", "energy_eV": -0.41, "lengths_Å": {"H121–Cl131": 2.05, "Mo127–O123": 2.03, "O116–H121": 1.0, "H126–O116": 1.05, "Mo127–Cl131": 2.55, "O123–H126": 1.41}, "angles_deg": {"O116–H121–Cl131": 141, "Mo127–Cl131–H121": 88, "Cl131–Mo127–O123": 78, "H126–O123–Mo127": 102}, "imaginary_wavenumber_per_cm": 40, "stiff_vibrations_per_cm": [1613, 2204, 3173], "bonded_neighbours_Å": {"O116": "H121 1.00, H126 1.05, Ti105 1.93", "H121": "O116 1.00", "O123": "Ti106 1.81, Mo127 2.03", "H126": "O116 1.05", "Mo127": "O129 1.67, O128 1.71, O123 2.03, Cl130 2.28, Cl131 2.55", "Cl131": "Mo127 2.55"}, "bader_charges_e": {"O116": -1.24, "H121": 0.63, "O123": -1.16, "H126": 0.66, "Mo127": 2.56, "Cl131": -0.65}, "gap_eV": {"r²SCAN+rVV10": 2.16, "HSE06-D3(BJ)": 3.13}, "dipole_e_Å": -0.55}, {"state": "the path's end", "is": "a minimum", "energy_eV": -0.61, "lengths_Å": {"H121–Cl131": 1.34, "Mo127–O123": 1.86, "O116–H121": 1.62, "H126–O116": 0.98, "Mo127–Cl131": 4.86, "O123–H126": 1.67}, "stiff_vibrations_per_cm": [2177, 3354], "bonded_neighbours_Å": {"O116": "H126 0.98, Ti105 1.81", "H121": "Cl131 1.34", "O123": "Mo127 1.86, Ti106 1.89", "H126": "O116 0.98", "Mo127": "O129 1.68, O128 1.70, O123 1.86, Cl130 2.25", "Cl131": "H121 1.34"}, "bader_charges_e": {"O116": -1.17, "H121": 0.42, "O123": -1.13, "H126": 0.65, "Mo127": 2.58, "Cl131": -0.44}, "gap_eV": {"r²SCAN+rVV10": 3.0, "HSE06-D3(BJ)": 4.05}, "dipole_e_Å": -0.36}, {"state": "the surface after the step", "is": "a minimum", "lengths_Å": {"Mo127–O123": 1.86, "H126–O116": 0.98, "O123–H126": 1.68}, "stiff_vibrations_per_cm": [3401], "bonded_neighbours_Å": {"O116": "H126 0.98, Ti105 1.77", "O123": "Mo127 1.86, Ti106 1.90", "H126": "O116 0.98", "Mo127": "O129 1.68, O128 1.70, O123 1.86, Cl130 2.25"}, "bader_charges_e": {"O116": -1.16, "O123": -1.12, "H126": 0.65, "Mo127": 2.58}, "gap_eV": {"r²SCAN+rVV10": 3.1, "HSE06-D3(BJ)": 4.25}, "band_edges_from_the_vacuum_eV": {"r²SCAN+rVV10": {"highest_filled": -8.37, "lowest_empty": -5.27}, "HSE06-D3(BJ)": {"highest_filled": -9.17, "lowest_empty": -4.91}}, "dipole_e_Å": -0.26}, {"state": "the leaving gas", "is": "a molecule of HCl", "lengths_Å": {"H121–Cl131": 1.28}, "stiff_vibrations_per_cm": [2969], "bonded_neighbours_Å": {"H121": "Cl131 1.28", "Cl131": "H121 1.28"}, "bader_charges_e": {"H121": 0.29, "Cl131": -0.29}, "homo_lumo_gap_eV": {"r²SCAN+rVV10": 7.77, "HSE06-D3(BJ)": 8.29}}]}, "structures": {"about": "Positions in Å of the reacting groups and the atoms that hold them, with the vacuum along +z. The slab is periodic in its plane, so two bonded atoms may be printed a cell apart. The minima and saddles are r²SCAN+rVV10's.", "the path's start": "Ti105 -0.01 6.04 15.51; Ti106 0.00 1.38 15.49; O116 -0.02 4.92 16.96; H121 0.27 5.09 17.86; O123 -0.02 2.40 17.03; H126 -0.06 3.41 16.97; Mo127 0.41 1.92 19.21; O128 1.90 1.36 18.61; O129 0.40 3.61 19.32; Cl130 0.57 1.34 21.39; Cl131 -1.51 0.71 18.89", "the saddle": "Ti105 -0.01 6.08 15.42; Ti106 0.01 1.40 15.51; O116 -0.02 4.93 16.96; H121 -0.65 4.92 17.73; O123 0.11 2.49 16.95; H126 0.10 3.90 16.84; Mo127 0.65 2.23 18.90; O128 1.66 0.95 18.39; O129 1.72 3.48 19.23; Cl130 -0.04 1.31 20.85; Cl131 -1.46 3.64 19.11", "the path's end": "Ti105 -0.01 6.07 15.49; Ti106 0.00 1.41 15.44; O116 -0.05 5.05 16.99; H121 -0.91 5.61 18.25; O123 -0.03 2.40 17.06; H126 -0.05 4.07 17.04; Mo127 0.35 1.70 18.74; O128 1.94 1.12 18.74; O129 0.29 2.98 19.82; Cl130 -1.10 0.10 19.39; Cl131 -1.76 6.06 19.18"}, "notes_on_the_results": {"doubts": ["The path's start lies 0.42 eV above the adsorbed complex. No path up to it was converged, so a higher saddle may lie there. Or a much easier way may start from that complex.", "The program warned of the lowest product in HSE06-D3(BJ) (dispersion reference change).", "This path's product lies 0.5 eV above the lowest that was found in r²SCAN+rVV10, so the rise to it is this path's alone, and the step's may be far lower."]}, "run_times": ["search for the step's paths with the learned potential PET-MAD and D3(BJ) (131 atoms): 10,307 s on 16 vCPUs (AMD EPYC).", "first guesses at the step's saddles with the learned potential PET-MAD and D3(BJ) (131 atoms): 573 s on 16 vCPUs (AMD EPYC).", "searches for saddles and their ends with a learned potential, and not DFT, 3 runs (131 atoms): 45 to 244 s each on one shared H100.", "turning groups about their bonds, with no energies: 2 s on 4 vCPUs (Intel Xeon).", "relaxations with a learned potential, and not DFT, 2 runs (129 to 131 atoms): 21 to 42 s each on one shared H100.", "checks of the proposed structures with the learned potential PET-MAD and D3(BJ), 2 runs (131 atoms): 98 to 588 s each on 8 vCPUs (AMD EPYC).", "r²SCAN+rVV10 relaxation in our DFT code, with the learned potential PET-MAD choosing the steps, 13 runs (126 to 131 atoms): 74 to 1,161 s each on 16 vCPUs (AMD EPYC, AMD EPYC 9755).", "r²SCAN+rVV10 single point in our DFT code, with a search for lower electronic states, 16 runs (126 to 131 atoms): 214 to 731 s each on 16 vCPUs (AMD EPYC, AMD EPYC 9755, Intel Xeon).", "r²SCAN+rVV10 relaxation of a molecule in our DFT code, with the learned potential PET-MAD choosing the steps, 2 runs (2 to 5 atoms): 17 to 25 s each on 8 vCPUs (AMD EPYC).", "r²SCAN+rVV10 single point of a molecule in our DFT code, with a search for lower electronic states, 2 runs (2 to 5 atoms): 22 to 25 s each on 8 vCPUs (AMD EPYC).", "r²SCAN+rVV10 search for saddles and their ends in our DFT code, with the learned potential PET-MAD choosing the steps (131 atoms): 5,688 s on 16 vCPUs (AMD EPYC).", "search for the lowest product with the learned potential PET-MAD and D3(BJ) (131 atoms): 605 s on 16 vCPUs (Intel Xeon).", "relaxations with the learned potential PET-MAD and D3(BJ) (129 atoms): 184 s on 16 vCPUs (AMD EPYC).", "rev-vdW-DF2 single point in our DFT code, with a search for lower electronic states, 2 runs (126 to 129 atoms): 97 to 177 s each on 16 vCPUs (AMD EPYC, Intel Xeon).", "RPBE single point in our DFT code, with a search for lower electronic states, 2 runs (126 to 129 atoms): 88 to 128 s each on 16 vCPUs (AMD EPYC).", "HSE06-D3(BJ) single point in our DFT code, with a search for lower electronic states (129 atoms): 38 s on one H100.", "ωB97M-V single point in our DFT code, with a search for lower electronic states (129 atoms): 142 s on one H100.", "rev-vdW-DF2 single point of a molecule in our DFT code, with a search for lower electronic states, 2 runs (2 to 5 atoms): 18 to 19 s each on 8 vCPUs (AMD EPYC).", "RPBE single point of a molecule in our DFT code, with a search for lower electronic states, 2 runs (2 to 5 atoms): 9 to 11 s each on 8 vCPUs (AMD EPYC).", "HSE06-D3(BJ) single point of a molecule in our DFT code, with a search for lower electronic states, 2 runs (2 to 5 atoms): 17 to 19 s each on 8 vCPUs (AMD EPYC).", "ωB97M-V single point of a molecule in our DFT code, with a search for lower electronic states, 2 runs (2 to 5 atoms): 39 to 43 s each on 8 vCPUs (AMD EPYC).", "HSE06-D3(BJ) single point in our DFT code, with a search for lower electronic states (126 atoms): 38 s on one H200.", "ωB97M-V single point in our DFT code, with a search for lower electronic states (126 atoms): 80 s on one H200.", "rev-vdW-DF2 single points on 5 structures in our DFT code, with a search for lower electronic states (131 atoms): 1,331 s on 16 vCPUs (AMD EPYC 9755).", "RPBE single points on 5 structures in our DFT code, with a search for lower electronic states (131 atoms): 1,515 s on 16 vCPUs (AMD EPYC 9755).", "HSE06-D3(BJ) single points on 5 structures in our DFT code, with a search for lower electronic states (131 atoms): 188 s on one H100.", "ωB97M-V single points on 5 structures in our DFT code, with a search for lower electronic states (131 atoms): 606 s on one H100.", "r²SCAN+rVV10 force constants by finite differences in our DFT code, 6 runs (126 to 131 atoms): 865 to 3,313 s each on 16 vCPUs (AMD EPYC, AMD EPYC 9755, Intel Xeon).", "r²SCAN+rVV10 force constants by finite differences in our DFT code, 2 runs (2 to 5 atoms): 39 to 70 s each on 8 vCPUs (AMD EPYC).", "search for paths from the adsorbed complex with the learned potential PET-MAD and D3(BJ) (131 atoms): 5,577 s on 8 vCPUs (AMD EPYC 9755)."]}